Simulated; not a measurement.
{"formula": "Sc4Ru2CuIn", "space_group": "R-3m", "property": "Bader charges", "method": {"name": "r²SCAN, with Bader's analysis of the density", "program": "our DFT code", "known_error": "In our tests on over 100 crystals, our DFT code's and VASP's mean charges of an element differed by 0.01 e in the median, and by about 0.3 e at most, in perchlorates, where our DFT code's match a calculation with all the electrons."}, "notes": ["A Bader charge is not an oxidation state: in a salt it's usually smaller, and in an alloy it also counts how the atoms share the space.", "Our own script averages the atoms' charges, and gives any maximum of the density on a bond between two like atoms of a non-metal or metalloid to those atoms.", "Electrons between the atoms, as in an electride, count as an atom's unless the density has a maximum there."], "values": {"mean_charges_e": {"Sc": 1.49, "Ru": -1.95, "Cu": -1.11, "In": -0.96}, "mean_basin_volumes_Å3": {"Sc": 10.9, "Ru": 27.2, "Cu": 19.6, "In": 24.5}}, "structure": {"cell": {"a": 4.649, "c": 22.816}, "sites": [["Sc", "6c", 0, 0, 0.1187], ["Sc", "6c", 0, 0, 0.37], ["Ru", "6c", 0, 0, 0.249], ["Cu", "3a", 0, 0, 0], ["In", "3b", 0, 0, 0.5]], "relaxed_in": "r²SCAN", "starting_structure": "a calculated one from the Alexandria database"}, "ground_state": {"method": "r²SCAN", "program": "our DFT code", "energy_above_hull_meV_per_atom": 85, "magnetic_order": "none"}, "run_times": {"this_property": ["Our DFT code, r²SCAN single point with Bader charges (8 atoms, 784 k-points): 50 s on 4 vCPUs (Intel Xeon)."]}}